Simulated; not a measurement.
{"formula": "SrZnSn", "space_group": "P6_3/mmc", "property": "Seebeck coefficient against doping and temperature", "of": {"carriers": "electrons"}, "method": {"name": "Boltzmann equation at a constant relaxation time, on r²SCAN's bands with spin–orbit coupling", "program": "The DFT code and BoltzTraP2 26.3.1", "known_error": "In our tests on six undoped semimetals at 300 K, it had the wrong sign in four, and missed the measured coefficients by 9 to 177 μV/K. In later tests with the DFT code on ScAs and WSi₂, whose bands overlap by over 1 eV, it had the right signs, and missed their small coefficients by up to 7 μV/K. Our only test on a doped crystal whose bands overlap by over 0.1 eV in r²SCAN was Cu₃SbSe₄, which is really a semiconductor, and there it missed measured coefficients by up to 340 μV/K. Our checks add no k-points between the lines that a note describes, so a value can occasionally be off by several times what they show, above all where many bands cross near an edge, as in a supercell."}, "notes": ["Each mass is that of one parabolic band with as many electrons and the same conductivity or Seebeck coefficient. Those are of the electrons alone, and count the undoped crystal's own among them.", "The values without an axis are for grains of all orientations side by side.", "While one sign of carrier conducts, the coefficient depends on how the relaxation time changes with energy, and not on its length. The second set of values has scattering in proportion to the density of states, which in doped crystals missed measurements by more, nearly always falling short, and sometimes had the wrong sign. Among undoped semimetals it had the measured sign in CoSi, NbP, NbAs, TaAs and ScAs, but on r²SCAN's bands not in Fe₂VAl.", "Doping only moves the Fermi level in the static crystal's bands, which is crude at 10²¹ per cm³. Phonon drag and polarons are left out, and whether the crystal can be so doped or so heated isn't calculated."], "caution": "Some of these results are doubtful; see the notes after them.", "structure": {"cell": {"a": 4.605, "c": 9.216}, "sites": [["Sr", "2a", 0, 0, 0], ["Zn", "2c", "1/3", "2/3", 0.25], ["Sn", "2d", "1/3", "2/3", 0.75]], "relaxed_in": "r²SCAN", "starting_structure": "a calculated one from the Materials Project"}, "values": {"net_doping_per_cm3": [1e+18, 1e+19, 1e+20, 1e+21], "seebeck_coefficient_microvolt_per_K": {"300 K": [-21, -22, -30, -53], "600 K": [-22, -23, -37, -85], "900 K": [-20, -21, -34, -95]}, "seebeck_coefficient_with_scattering_by_density_of_states_microvolt_per_K": {"300 K": [107, 107, 105, -2], "600 K": [83, 84, 93, 68], "900 K": [64, 65, 72, 84]}, "seebeck_coefficient_by_axis_microvolt_per_K": {"a": {"300 K": [-10, -11, -19, -49], "600 K": [-6, -8, -20, -77], "900 K": [-2, -3, -15, -83]}, "c": {"300 K": [-81, -81, -82, null], "600 K": [-113, -114, -121, -112], "900 K": [-132, -133, -140, -138]}}, "conductivity_over_relaxation_time_1e18_per_ohm_m_s": {"300 K": [28, 28, 30, 52], "600 K": [33, 33, 34, 55], "900 K": [40, 40, 41, 58]}, "conductivity_over_relaxation_time_by_axis_1e18_per_ohm_m_s": {"a": {"300 K": [35, 35, 37, 58], "600 K": [42, 42, 43, 62], "900 K": [52, 52, 52, 67]}, "c": {"300 K": [13, 13, 16, null], "600 K": [15, 15, 17, 40], "900 K": [17, 17, 19, 40]}}, "undoped_seebeck_coefficient_microvolt_per_K": {"300 K": -21, "600 K": -22, "900 K": -20}, "undoped_seebeck_coefficient_with_scattering_by_density_of_states_microvolt_per_K": {"300 K": 107, "600 K": 83, "900 K": 64}, "undoped_seebeck_coefficient_by_axis_microvolt_per_K": {"a": {"300 K": -10, "600 K": -6, "900 K": -2}, "c": {"300 K": -81, "600 K": -113, "900 K": -132}}, "undoped_conductivity_over_relaxation_time_1e18_per_ohm_m_s": {"300 K": 28, "600 K": 33, "900 K": 40}, "undoped_conductivity_over_relaxation_time_by_axis_1e18_per_ohm_m_s": {"a": {"300 K": 35, "600 K": 42, "900 K": 52}, "c": {"300 K": 13, "600 K": 14, "900 K": 17}}, "undoped_carriers_of_each_sign_per_cm3": {"300 K": 1.8e+20, "600 K": 2.2e+20, "900 K": 2.9e+20}, "fermi_level_above_the_conduction_band_bottom_eV": {"300 K": [0.03, 0.03, 0.05, 0.14], "600 K": [0.0, 0.0, 0.02, 0.13], "900 K": [-0.04, -0.04, -0.02, 0.1]}, "conductivity_mass_in_electron_masses": {"300 K": [0.72, 0.72, 0.73, 0.77], "600 K": [0.75, 0.75, 0.76, 0.77], "900 K": [0.78, 0.78, 0.78, 0.79]}, "seebeck_mass_in_electron_masses": {"300 K": [2.5, 2.5, 2.5, 3.0], "600 K": [2.8, 2.8, 2.8, 3.0], "900 K": [2.8, 2.8, 2.8, 2.8]}, "highest_power_factor_over_relaxation_time_1e10_W_per_m_K2_s": {"300 K": 14, "600 K": 40, "900 K": 53}, "doping_at_that_power_factor_per_cm3": {"300 K": 1e+21, "600 K": 1e+21, "900 K": 1e+21}, "seebeck_coefficient_at_that_power_factor_microvolt_per_K": {"300 K": -53, "600 K": -85, "900 K": -95}, "overlap_of_these_bands_eV": 0.52}, "ground_state": {"method": "r²SCAN", "program": "dft", "energy_above_hull_meV_per_atom": 0, "magnetic_order": "none"}, "notes_on_the_results": {"notes": ["The undoped crystal's own electrons and holes change the coefficient by 10 μV/K or more up to 10²¹ per cm³ at 300 K, up to 10²¹ at 600 K and up to 10²¹ at 900 K, and the second set's often at heavier doping and lower temperature too. Those values hang on the overlap, and on giving electrons and holes the same relaxation time. r²SCAN can close a real gap. HSE06 gives these bands no gap.", "The bands have an overlap of 0.52 eV, against an overlap of 0.37 eV without spin–orbit coupling. A narrow gap or an overlap can change much with the method, and these results with it.", "Within 0.3 eV of their bottom, the conduction bands have minima at a point near k = (0.5, 0, 0.27) (6 valleys) and at M (3 valleys, 0.13 eV higher). Here k is in the reciprocal axes of the conventional cell. Valleys with a barrier of under 15 meV between them count as one. Where two bands cross, the interpolation can make the crossing look like a valley.", "The sums count the calculated bands' states within 1.2 eV of the band edges, with BoltzTraP2's limit on the Fermi function's argument (fd._FD_XMAX) set to 60. For the second set, our script finds the mean squared velocity at each energy in bins of 0.005 meV, on up to eight randomly shifted k-meshes.", "BoltzTraP2 interpolated the bands from 2,557 k-points that symmetry leaves distinct, and misses further points near the edges by about 2 meV. The crystal's lattice planes lie up to 9.2 Å apart, so each k-point near a band edge was put on a line of 16 across the zone, at right angles to those planes. As a check, the sums were repeated with lines of half as many, and with a Fourier series that is smoother from one line to the next, and on a coarser mesh of the interpolated bands, each time with other random shifts. That changes the given tables of Seebeck coefficients and conductivities by 4% or less, with a coefficient's size taken as at least 86 μV/K and at most 500. Any that it changes by over 5%, or doesn't give, is null, as is an axis's coefficient wherever its conductivity is. So is any mass or power factor that rests on one, or itself changes by over 10%, or whose best doping isn't settled.", "If the real crystal has a gap, even HSE06 may leave it too narrow or closed, since the structure was relaxed without one, which can move the bonds that set it.", "The undoped values hang on the overlap, and the coefficient above all on the assumption that electrons and holes have the same relaxation time. At 300, 600 and 900 K the two sets disagree even in its sign, so the bands alone don't settle it.", "The highest power factor is sought among the dopings of 10¹⁷ to 10²¹ per cm³ that give the coefficient the carriers' own sign, and leave the Fermi level within 0.5 eV of the overlap. At 300, 600 and 900 K it is still rising at one of those limits. At 300, 600 and 900 K its coefficient is under 100 μV/K in size, so the carriers' own conduction of heat would leave a poor thermoelectric.", "The remaining notes are on the crystal's structure and ground state.", "Learned potentials relaxed some other structures of this formula and put them higher, and DFT didn't calculate them, so one may still be lower."]}, "run_times": {"this_property": ["r²SCAN+SOC single point with band energies, 4 runs (6 atoms, 405 k-points): from 13 s (bands at 30 k-points) to 42 s (bands at 240 k-points) on 16 vCPUs (AMD EPYC), summing to 1.9 min.", "r²SCAN+SOC single point with band energies, 8 runs (6 atoms, 405 k-points): from 3.1 min to 5.9 min (both of those: bands at 241 k-points) on 4 vCPUs (Intel Xeon), summing to 31 min.", "BoltzTraP2, band interpolation and Boltzmann transport, 4 runs (6 atoms, 9 bands): from 75 s to 2.6 min (both of those: 2,557 irreducible k-points) on 4 vCPUs (AMD EPYC), summing to 8.2 min.", "BoltzTraP2, band interpolation and search for valleys (6 atoms, 9 bands, 629 irreducible k-points): 18 s on 4 vCPUs (Intel Xeon).", "Together these used 3.1 vCPU-hours."]}}